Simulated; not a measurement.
{"property": "migration barrier of a dopant or an impurity", "host": "CdTe", "host_structure": "zinc-blende", "guest": "P", "defect": "interstitial P", "charge": -1, "unpaired_electrons": 0, "choice_of_charge": "A rough first look in r²SCAN tried the charges +3, +1, 0 and −1. This one was taken as the lowest of those over part of the gap. It needn't be the stable one at a given Fermi level.", "definition": "The highest point of the lowest path that was found on which the guest can travel without end in at least one direction, counted from the defect's lowest form (a form is a relaxed local minimum), at a fixed charge and spin. As for diffusion in equilibrium, the path needn't pass through that form, though a guest that starts there has to get out of it first. The guest may take a host atom's site while that atom stays beside it (within 3.3 Å for the lowest form, unless the path has a lower one, and about 4.7 Å on the way, or 0.3 Å more in the larger cell). It leaves out the energy to form the defect, and any trapping at others.", "method": "Plane-wave PAW DFT in our DFT code, on the host's r²SCAN lattice, with the supercell fixed and all atoms free. Forms were relaxed from many starts and joined by climbing-image elastic bands, in r²SCAN at 420 eV, in 64 sites with 2×2×2 k-points. The search then went on from its low forms and hops in 128 sites with one mean-value k-point. In all it took 111 relaxations and 86 bands in r²SCAN. r²SCAN's barrier is from single points on the deciding structures, at 520 eV with 2×2×2 k-points. HSE06's adds to each of those the change from r²SCAN to HSE06 in the 64-site cell, where both relaxed the forms and the bands. HSE06 had no search of its own. The barrier has no spin polarisation. Single points at 420 eV, with the searches' k-points, then tested the lowest form and the highest saddle against r²SCAN's triplet and, if that lay under 2.5 eV above, against a start with opposite spins. Warnings about magnetism can come from those. A charged cell has a uniform background, and no correction, which would nearly cancel in a barrier. There is no zero-point, thermal, spin–orbit or added dispersion term.", "known_errors": "Against measured barriers of interstitials, r²SCAN missed 13 in covalent semiconductors, mostly silicon, by 0.11 eV on average (at worst 0.75 too low); 5 of H, Li and He in TiO₂, SnO₂ and In₂O₃ by 0.42 eV on average (at worst 1.15 too low); and 10 loosely measured ones, most in nitrides, by 0.43 eV on average (at worst 1.15 too low). HSE06 did about as well. None was of a halogen or in HfO₂, ZrO₂ or Al₂O₃, and a measured barrier can include trapping or be along a harder direction. The search can miss a lower form or path. A second one, with other random starts and twice the effort, moved 3 of 97 barriers by over 0.1 eV. VASP, on the same structures, came within 0.02 eV of 18 r²SCAN barriers of closed-shell defects in hosts with a gap, on average, and 0.11 at worst.", "doubts": ["Some of these results are doubtful; see the notes after them."], "migration_barrier_eV": {"r2SCAN": 0.59, "HSE06": 0.59}, "r2SCAN_barrier_is_for_travel": "in all three dimensions", "directions": {"about": "These are r²SCAN's as relaxed, and those by extent count from form A. Directions and planes are in the conventional cell, and stand for their equivalents, which together may span more dimensions than one path does. All but the lowest had a lighter search, and so are upper bounds.", "r2SCAN_barriers_by_extent_of_travel_eV": {"in all three dimensions": 0.6}}, "path": {"about": "Structures and energies here are r²SCAN's as relaxed, before the final single points, and energies count from form A. A letter stands for all of a form's copies by symmetry, and a hop may be taken either way. Up to five of the lowest forms are listed, with those on the path. Other atoms than those named may lie well off their sites. A hop's end can differ from its form's energy, since with few k-points the copies do, and since nearly alike structures count as one form.", "forms": {"A": {"r2SCAN_energy_eV": 0.0, "is": "P 0.9 Å from a site of Te, with a displaced Te atom 2.5 Å from it. Nearest to the guest are 3 Cd at 2.49 to 2.54 Å and 1 Te at 2.50 Å."}, "B": {"r2SCAN_energy_eV": 0.02, "is": "P 0.9 Å from a site of Te, with a displaced Te atom 2.5 Å from it. Nearest to the guest are 1 Te at 2.47 Å and 3 Cd at 2.51 to 2.58 Å."}, "C": {"r2SCAN_energy_eV": 0.25, "is": "P between the sites. Nearest to the guest are 2 Cd at 2.46 to 2.59 Å and 1 Te at 2.55 Å."}, "D": {"r2SCAN_energy_eV": 0.41, "is": "P between the sites. Nearest to the guest are 3 Cd at 2.47 to 2.66 Å and 1 Te at 2.51 Å."}, "E": {"r2SCAN_energy_eV": 0.44, "is": "P on a site of Te, with a displaced Te atom 3.0 Å from it. Nearest to the guest are 4 Cd at 2.52 to 2.65 Å and 1 Te at 3.02 Å."}}, "hops": [{"hop": 1, "between": ["D", "A"], "largest_moves": "P by 1.4 Å, Te by 1.4 Å, Cd by 1.2 Å, Cd by 1.1 Å and Cd by 1.1 Å", "r2SCAN_energies_along_it_eV": [0.41, 0.45, 0.43, 0.34, 0.26, 0.08, -0.04]}, {"hop": 2, "between": ["A", "D"], "largest_moves": "P by 1.8 Å and Te by 1.0 Å", "r2SCAN_energies_along_it_eV": [0.0, 0.06, 0.15, 0.53, 0.52, 0.52, 0.48]}, {"hop": 3, "between": ["A", "A"], "largest_moves": "P by 1.5 Å and Te by 1.3 Å", "r2SCAN_energies_along_it_eV": [0.06, 0.16, 0.28, 0.6, 0.27, 0.05, -0.04], "is_the_highest": true}, {"hop": 4, "between": ["A", "A"], "largest_moves": "Te by 2.1 Å", "r2SCAN_energies_along_it_eV": [0.0, 0.02, 0.08, 0.12, 0.07, 0.02, 0.0]}], "a_sequence_of_hops_that_repeats": [1, 2, 3, 4], "at_the_highest_saddle": "Nearest to the guest are 1 Te at 2.42 Å and 2 Cd at 2.43 to 2.47 Å."}, "r2SCAN_as_relaxed_by_sites_in_the_supercell_eV": {"64": 0.57, "128": 0.6, "64, for the larger cell's form and saddle": 0.57}, "structures": {"about": "The cells are the host's r²SCAN ones. The atoms are those within 4.5 Å of the guest, in Å from it, as r²SCAN relaxed them. The saddle needn't lie beside the lowest form.", "space_group": "F-43m (216)", "conventional_cell_ang": [[6.557, 0.0, 0.0], [0.0, 6.557, 0.0], [0.0, 0.0, 6.557]], "supercell_ang": [[0.0, 13.115, 13.115], [13.115, 0.0, 13.115], [13.115, 13.115, 0.0]], "lowest_form": ["P 0.00 0.00 0.00", "Cd -0.95 -2.09 0.97", "Te 1.78 -0.29 -1.72", "Cd -1.22 1.15 -1.91", "Cd 1.90 1.16 1.23", "Te -2.71 -0.54 2.71", "Te -2.90 2.89 -0.44", "Te 0.44 2.90 2.91"], "highest_saddle": ["P 0.00 0.00 0.00", "Te -0.49 2.31 0.53", "Cd 1.69 -0.36 -1.71", "Cd -1.66 -0.80 1.64", "Te 3.34 -2.08 -0.07", "Te 0.05 -2.10 -3.34", "Cd -1.71 3.17 -1.78", "Cd 1.83 3.18 1.73", "Te 0.03 -2.21 3.42", "Te -3.44 -2.23 -0.03", "Cd 1.68 -3.63 1.61", "Cd -1.62 -3.65 -1.68"]}, "notes_on_the_results": {"doubts": ["In r²SCAN, at the highest saddle, a mostly filled level lies 0.28 eV above the host's conduction edge, so with that method's gap the defect may not hold this charge there."]}, "warnings_in_any_run_including_those_set_aside": {"cutoff_below_recommended": "The cutoff of 420 eV is below the recommended 500 eV.", "lost_moment": "An atom or the cell lost its initial magnetic moment.", "neb_end_point": "The last end point has a residual force of 0.104 eV/Å, so the barrier from this end point is underestimated."}, "run_times": ["a first look at one charge, with several r²SCAN relaxations side by side, in our DFT code (65 atoms): 2,692 s on 16 vCPUs (AMD EPYC).", "a stretch of the search, which is many r²SCAN relaxations and elastic bands, in our DFT code, 14 runs (65 to 129 atoms): 624 to 7,449 s each on 16 vCPUs (AMD EPYC, Intel Xeon).", "r²SCAN single point, in our DFT code, 2 runs (65 atoms): 123 to 142 s each on 16 vCPUs (AMD EPYC).", "r²SCAN single point, at the higher cutoff and on the finer mesh, in our DFT code, 8 runs (129 atoms): 330 to 534 s each on 16 vCPUs (AMD EPYC).", "relaxations in r²SCAN and then in HSE06, in our DFT code, 2 runs (65 atoms): 865 to 1,035 s each on 16 vCPUs (AMD EPYC).", "elastic bands in r²SCAN and then in HSE06, with their ends' relaxations, in our DFT code, 6 runs (65 atoms): 1,632 to 2,162 s each on 32 vCPUs (AMD EPYC, Intel Xeon).", "HSE06 single point, in our DFT code (65 atoms): 721 s on 16 vCPUs (AMD EPYC).", "r²SCAN single points that test a closed shell against spin-polarised states, in our DFT code (129 atoms): 798 s on 16 vCPUs (AMD EPYC).", "r²SCAN and HSE06 single points that test a closed shell against spin-polarised states, in our DFT code, 2 runs (65 atoms): 3,861 to 4,072 s each on 16 vCPUs (AMD EPYC)."]}